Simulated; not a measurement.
{"formula": "Ca2ZnSi2O7", "space_group": "P-42_1m", "property": "the electronic and static permittivities, Born charges and optical vibrations at Γ", "method": {"name": "the dielectric response, starting from the crystal as relaxed in revPBE", "program": "our DFT code", "run_in": "revPBE", "as_run": ["Our DFT code calculated the response to a field and the vibrations at Γ by perturbation theory in revPBE, for the relaxed crystal."], "by_quantity": ["birefringence: revPBE, of the electrons alone, at long wavelengths; in size", "refractive index: revPBE, of the electrons alone, at long wavelengths"], "in_general": "Perturbation theory gives the electronic permittivity and, except in most magnets, the Born charges. Where it can't take the ground state's functional, another stands in. Harmonic vibrations give the ions' part. Against measurements, r²SCAN's electronic permittivity was typically 5% off (HSE06's 2%), at worst 31% high or 66% low, and the top frequency 3%. Across 120 crystals, r²SCAN's static permittivity was typically 4% off below 20, and 21% above. Our DFT code gives the electrons' response and force constants. A repeat uses VASP. Our own scripts take slopes where runs give only forces or Berry phases, impose symmetry and sum rules, find the modes, and apply Gonze and Lee's formulas."}, "notes": ["Our DFT code calculated the response to a field and the vibrations at Γ by perturbation theory in revPBE, for the relaxed crystal."], "caution": "Some of these results are doubtful; see the notes after them.", "values": {"electronic_permittivity": 3.0, "static_permittivity": 14.1, "refractive_index": 1.732, "birefringence": 0.01, "lowest_optical_vibration_at_Γ_in_cm⁻¹": 5, "highest_vibration_at_Γ_without_the_longitudinal_shift_in_cm⁻¹": 963, "highest_vibration_at_Γ_with_the_longitudinal_shift_in_cm⁻¹": 1035}, "structure": {"cell": {"a": 7.966, "c": 5.115}, "sites": [["Ca", "4e", 0.172, 0.672, 0.5004], ["Zn", "2a", 0, 0, 0], ["Si", "4e", 0.3594, 0.8594, 0.0662], ["O", "2c", 0, 0.5, 0.8172], ["O", "4e", 0.3567, 0.8567, 0.7506], ["O", "8f", 0.0825, 0.1864, 0.7806]], "relaxed_in": "revPBE", "starting_structure": "a measured one from the Crystallography Open Database"}, "notes_on_the_results": {"notes": ["Electronic permittivity ε∞, with the ions held: 3.01 in the plane of a and b and 2.97 along c, with a mean of 3.00. Well below the gap and above the vibrations, the mean gives a refractive index of 1.732, and the birefringence is 0.010, with the lower index for a field along c.", "Born charges in e, as means over directions: Ca +2.48 (principal values +2.19, +2.44 and +2.81), Zn +2.06 (principal values +1.64, +2.27 and +2.27), Si +2.83, O1 −1.94 (principal values −2.97, −1.50 and −1.34), O2 −1.75 (principal values −2.25, −1.58 and −1.41), O3 −1.81 (principal values −2.27, −1.69 and −1.48).", "Static permittivity, with the ions free and the cell held: 16.8 in the plane of a and b and 8.66 along c, with a mean of 14.1. Of the 11.1 that the ions add to the mean, 5.86 comes from the vibration at 103 cm⁻¹ (kinetic energy 44% Ca, 39% O and 10% Zn). The lowest vibration that adds 0.1 or more is at 52 cm⁻¹ (51% O, 29% Ca and 12% Zn), and adds 0.70. The polar vibrations' mean frequency, weighted by what each adds and taken over inverse squares, is 110 cm⁻¹.", "Optical vibrations at Γ, without the longitudinal shift, run from 5 to 963 cm⁻¹, and number 69. The lowest one's kinetic energy is 51% Ca and 46% O, and the highest one's 52% O and 48% Si. With the field that a long polar wave brings, the highest frequency in any direction is 1035 cm⁻¹.", "The lowest frequency is too near zero to tell whether the crystal would distort, since for such a vibration a real one under 20 cm⁻¹ can't be told from an imaginary one."], "on_the_method": {"caveats": ["The lowest frequency is too near zero to tell whether the crystal would distort, since for such a vibration a real one under 20 cm⁻¹ can't be told from an imaginary one."]}}, "run_times": {"this_calculation": ["Our DFT code, revPBE DFPT Γ-point phonons, permittivity and Born charges with their ground state (24 atoms, 24 k-points, further k-points of its own for the field's response): 31 s on 16 vCPUs (AMD EPYC)."]}}